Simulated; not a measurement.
{"formula": "FeIn3Ti2O10", "space_group": "P2_1", "property": "band gap", "method": {"name": "HSE06, without phonons or spin–orbit coupling", "program": "dft", "known_error": "In our tests on 44 magnetic insulators of 3d metals, HSE06 missed the measured gap, mostly an edge of absorption, by 0.7 eV on average, and was usually too wide."}, "notes": ["Whether the gap is direct is judged in the zone of the magnetic cell, which is twice as large as the crystal's primitive cell and folds its bands.", "Excitations within a partly filled d shell can absorb light far below this gap.", "HSE06 with spin–orbit coupling isn't set up here for magnets.", "Spin–orbit coupling, which is left out, may change this gap.", "The remaining notes are on the crystal's structure and ground state.", "r²SCAN+U can choose the wrong magnetic order, or give one to a crystal that really has none."], "values": {"band_gap_eV": 3.56, "gap_type": "indirect", "least_direct_gap_eV": 3.64, "band_gap_with_spin_orbit_eV": null, "sizes_of_the_largest_moments_within_atomic_spheres_μB": {"Fe": 3.96}}, "structure": {"cell": {"a": 5.925, "b": 10.119, "c": 6.411, "beta": 107.94}, "sites": [["Fe", "2a", 0.1901, 0, 0.493], ["In", "2a", 0.2289, 0.823, 0.9968], ["In", "2a", 0.2489, 0.153, 0.0027], ["In", "2a", 0.2712, 0.4882, 0.005], ["Ti", "2a", 0.2572, 0.6575, 0.5006], ["Ti", "2a", 0.303, 0.3101, 0.5093], ["O", "2a", 0.0531, 0.1985, 0.5031], ["O", "2a", 0.1061, 0.9881, 0.1641], ["O", "2a", 0.1411, 0.6559, 0.1689], ["O", "2a", 0.1431, 0.4727, 0.5005], ["O", "2a", 0.168, 0.32, 0.1714], ["O", "2a", 0.3359, 0.9888, 0.8323], ["O", "2a", 0.3601, 0.6562, 0.8321], ["O", "2a", 0.374, 0.8381, 0.4965], ["O", "2a", 0.3886, 0.3202, 0.8311], ["O", "2a", 0.4372, 0.1208, 0.494]], "relaxed_in": "r²SCAN+U (U = 2.5 eV on Fe and 1.4 eV on Ti)", "starting_structure": "a calculated one from the Materials Project"}, "ground_state": {"method": "r²SCAN+U", "program": "dft", "energy_above_hull_meV_per_atom": 11, "band_gap_eV": 2.59, "magnetic_order": "antiferromagnetic"}, "run_times": {"this_property": ["HSE06 single point with band energies (64 atoms, 8 k-points, bands at 5 k-points, spin-polarised): 4.3 min on 32 vCPUs (AMD EPYC)."]}}